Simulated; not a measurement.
{"formula": "Na3Sc2InSe6", "space_group": "C2/m", "property": "refractive index and optical absorption", "method": {"name": "r²SCAN by independent particles, moved to HSE06's gap, without excitons, local fields, phonons or spin–orbit coupling", "program": "dft", "known_error": "In our tests on 54 crystals with direct gaps over 1.2 eV, it missed the refractive index measured below the gap by 3% on average, while Abbe numbers were about a quarter too high, and absorption near the edge was often only half the measured."}, "notes": ["The onsets share the error of HSE06's gap. In our tests on 150 semiconductors to which it gave 1 to 4 eV, HSE06 missed the measured gap by 0.3 eV on average, and was up to about 1 eV too narrow in ionic ones.", "Coordinates of k are in the reciprocal axes of the conventional cell.", "The remaining notes are on the crystal's structure and ground state.", "The gap in r²SCAN is typically 20 to 30% too narrow, by our tests."], "caution": "Some of these results are doubtful; see the notes after them.", "values": {"refractive_index_at_long_wavelengths": 2.54, "electronic_permittivity": 6.46, "refractive_index_at_589_nm": 2.85, "refractive_index_at_589_nm_by_polarisation": {"perpendicular to the ab plane": 2.57, "along b": 2.99, "along a": 2.99}, "birefringence_at_long_wavelengths": 0.221, "birefringence_at_589_nm": 0.421, "abbe_number": null, "onset_of_direct_absorption_at_1_per_μm_eV": 2.39, "onset_above_band_gap_eV": 0.37, "onset_of_direct_absorption_at_10_per_μm_eV": 2.61, "direct_absorption_at_589_nm_per_μm": 0, "efficiency_of_an_ideal_solar_cell_0.5_μm_thick_by_direct_absorption_percent": 11.9}, "structure": {"cell": {"a": 6.85, "b": 11.864, "c": 7.276, "beta": 108.28}, "sites": [["Na", "2a", 0, 0, 0], ["Na", "4g", 0, 0.3354, 0], ["Sc", "4h", 0, 0.167, 0.5], ["In", "2d", 0, 0.5, 0.5], ["Se", "4i", 0.2362, 0, 0.7207], ["Se", "8j", 0.2424, 0.3314, 0.7211]], "relaxed_in": "r²SCAN", "starting_structure": "a calculated one from the Alexandria database"}, "ground_state": {"method": "r²SCAN", "program": "dft", "energy_above_hull_meV_per_atom": 16, "magnetic_order": "none"}, "notes_on_the_results": {"notes": ["Every transition is moved up by 0.49 eV, which makes the least direct gap 2.39 eV, as in HSE06. The band gap in HSE06 is 2.02 eV, and without phonons nothing is absorbed between the two.", "The transition across r²SCAN's least direct gap, at a point near k = (0.28, 1, −0.26), is forbidden or nearly so: its Kane energy 2|p|²/m is under 0.01 eV. The first transition at that point whose mean Kane energy is 1 eV or more lies 0.99 eV higher.", "Some polarisation reaches 1 per μm at 2.39 eV, and at 2.57 eV all of them do, a spread of 0.18 eV. The first polarisation lies along b and the last perpendicular to the ab plane, 90° apart.", "Up to 9 eV, the mean ε₂, smoothed by 0.1 eV, has peaks of 3.6 at 2.8 eV, 7.2 at 3.5 eV, 8.9 at 5.1 eV and 7.9 at 6.3 eV.", "The mean index rises by 0.4056 from 656 to 486 nm, for an Abbe number of 4.6, which doesn't count, since the crystal absorbs at or near those wavelengths.", "Sunlight (AM1.5G) offers 14.2 mA/cm² above the band gap of 2.02 eV, of which a film 500 nm thick on a mirror, with no reflection at its front, absorbs 7.6 by direct transitions. With only the radiative loss of a perfect absorber with that gap, a film's efficiency would be 11.9%. With so indirect a gap a real film also absorbs with a phonon's help, as silicon does, and could be far more efficient.", "Spin–orbit coupling, which is left out, narrows the least direct gap by 0.16 eV, and may move the onsets by as much."]}, "run_times": {"this_property": ["HSE06 single point with band energies (12 atoms, 36 k-points, bands at 7 k-points): 39 s on 16 vCPUs (Intel Xeon).", "r²SCAN single point with independent-particle optics (12 atoms, 63 k-points, 142 bands, k·p interpolation between the k-points): 1.7 min on 4 vCPUs (Intel Xeon).", "r²SCAN single point with independent-particle optics (12 atoms, 63 k-points, 1 k-point for the optics, 31 empty bands): 24 s on 4 vCPUs (Intel Xeon).", "Together these used 19 vCPU-minutes."]}}